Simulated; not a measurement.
{"subject": "ZnSe with In on 1.56% of the Zn sites (3.4×10²⁰ cm⁻³)", "series": ["Dopants on 1.56% of the Zn sites of ZnSe (3.4×10²⁰ cm⁻³)", "In on Zn in ZnSe"], "host": {"name": "ZnSe", "space_group": "F-43m", "conventional_vectors_ang": {"a": [5.667, 0.0, 0.0], "b": [0.0, 5.667, 0.0], "c": [0.0, 0.0, 5.667]}, "about": "Its lattice was relaxed beforehand in our DFT code, with r²SCAN.", "conduction_edge_at": "Γ", "valence_edge_at": "Γ"}, "cell": {"about": "One neutral dopant in a periodic cell with the undoped lattice, so the dopants form an ordered array, all of them substitutional, with no pairs, clusters or compensating defects. It doesn't show whether so much can be dissolved, or how much of it would be active in a real sample. In particular, one neutral dopant can't form a negative DX centre by taking another's electron.", "formula": "Zn63Se64In", "nearest_dopants_apart_ang": 16.0, "vectors_ang": [[0.0, 11.333, 11.333], [11.333, 0.0, 11.333], [11.333, 11.333, 0.0]]}, "structure": {"method": "r²SCAN in VASP 6.6.1 (our patched build), on a k-mesh of 3×3×3, through Γ, with our own optimiser. PBEsol first relaxed 6 starts with no symmetry in a cell of 64 atoms: the dopant on its site, with its neighbours moved out or in, with a bond broken in either of two ways, and shaken. r²SCAN then relaxed the lowest few there, each with the symmetry that it nearly had, and the best once more with no symmetry and a bond stretched. The lowest, and up to three others that might be lower at this concentration, were then relaxed in this cell. A form with less symmetry is taken only if it's lower by about 0.03 eV. In r²SCAN, a dopant whose valence differs from the replaced atom's began with a moment, and unless one is given lost it, or was lower without it. A hybrid's own relaxation, which wasn't run, might trap a carrier that this leaves free.", "site": "Zn site, beside 4 Se", "point_group": "-43m", "keeps_the_site's_symmetry": true, "dopant's_move_ang": 0.0, "bonds_ang": ["Se 2.636", "Se 2.636", "Se 2.636", "Se 2.636"], "the_replaced_atom's_bonds_ang": ["Se 2.454", "Se 2.454", "Se 2.454", "Se 2.454"], "atoms_near_the_dopant_ang": ["In 0.000 0.000 0.000", "Se 1.522 -1.522 -1.522", "Se -1.522 -1.522 1.522", "Se 1.522 1.522 1.522", "Se -1.522 1.522 -1.522", "Zn 2.882 2.882 -0.020", "Zn -2.882 -2.882 -0.020", "Zn 2.882 -0.020 2.882", "Zn 0.020 -2.882 2.882", "Zn -2.882 -0.020 -2.882", "Zn 0.020 2.882 -2.882", "Zn -0.020 2.882 2.882", "Zn -2.882 0.020 2.882", "Zn -2.881 2.882 0.020", "Zn -0.020 -2.882 -2.881", "Zn 2.882 0.020 -2.881", "Zn 2.882 -2.881 0.020"]}, "lattice_strain": {"method": "r²SCAN in VASP 6.6.1 (our patched build): the doped cell's stress, less the undoped cell's and corrected for the plane waves' cutoff and the forces left on its atoms, over the host's stiffness. This is the strain that would free the cell, to first order, averaged over the dopant's orientations. It includes the free carriers' own effect. The bands below are at the undoped lattice, and the gap's further change is the undoped host's under this strain, in r²SCAN.", "known_error": "Against measured lattices, for 17 dopants in Si, Ge, diamond, GaAs, GaSb and two oxides, the median error in the strain over the dopants' density was 0.25 Å³, or 9%, with every sign right, which passed our check. In those oxides, Nb's in SrTiO₃ was 1% too large, and Sn's in In₂O₃ 37% too small. It has no layered host.", "mean_linear_strain_percent": 0.261, "linear_strain_over_the_dopants'_density_ang3": 7.6, "gap's_further_change_eV": -0.034}, "bands": {"method": "Each method is a self-consistent run in VASP 6.6.1 (our patched build) on the structure above, with a Gaussian smearing of 0.08 eV and no spin–orbit coupling. Our own script unfolds its orbitals by projecting them on the host's Bloch states. A doped cell's band edge is where most of the weight of the host's edge state has gone, so the dopant's own states may lie in the gap beyond it. Where the dopant splits degenerate states, an edge or valley is the mean of those that fold onto one k-point of the cell. Changes are from the same cell with no dopant, and an edge's own shift is against the mean potential at the cores of the host's atoms beyond the dopant's neighbours. A share on an atom is that of the weight within all the atoms' spheres. Carriers count as free where over half of their orbital (or 35%, if that gives a whole number of them) lies on the host's few states nearest the edge, or nearly all on its nearest dozen, and the edge itself holds some. Two filled orbitals that share one such state evenly count as one. The plane waves reach 430 eV, with the PAW files In_d_GW, Se_GW and Zn_GW. The undoped host's Fermi surface for that many carriers comes from fine k-meshes of its primitive cell, in the same method, at 0 K, and gives the rigid bands' values. The unfolded band's shift and slope at one pair of k-points then give the values with the dopant, and those with the same carriers in a uniform background in its place. Those points lie away from the array's Bragg planes, on HSE06's surface for the nearest of 0.5, 1, 2 or 3 carriers in the cell. An ordered array also slows an orbital just by mixing in the host's states that it folds nearby, as a random alloy wouldn't. So the slope is divided by that which the same mixture of up to 14 of the nearest would have in the rigid bands. The Fermi level and the edges keep the array's repulsion between those states, except among nearly level ones, whose mean is taken. The optical mass is ne²/ε₀ωp², with ωp unscreened, so a measured plasma edge lies lower by about √ε∞. It has no enhancement by phonons. None of these functionals has the carriers' dynamical screening, which narrows a real doped crystal's gap, and only the hybrid has part of their exchange. The absorption edge is the lowest vertical transition that the carriers don't block, whether or not it's allowed, with no excitons or band tails. The band that holds no carriers is taken to shift as its edge does. Levels are from the doped cell's valence edge, and their ranges are over the k-points that were run. The dopant's own are the states with over a quarter of their weight on it, within the energies that were looked at. For these levels, an edge that isn't well defined is taken as the undoped cell's, aligned by the potential at the cores, or, in a cell with no free carriers or partly filled band, as its lowest empty level, if that is higher.", "known_error": "The masses missed our check against measured plasma energies: for 10 pairs of host and dopant, HSE06's median error was 32%, and the meta-GGAs' 19 to 34%. In HSE06, Mo in In₂O₃ got no mass, and counts as a miss. P in Ge was within 1%, Sn in In₂O₃ about 10% too light, C in GaAs 45% too heavy, and Nb in SrTiO₃ 65% too light. Two labs' masses for Al in ZnO themselves differ by a factor of 1.8. The rise of the absorption edge, or of the Fermi level over the valence edge, missed our check: for 10 donors in oxides and GaN, HSE06's was always above the measured one, by a median of 0.24 eV, or 82%, and the meta-GGAs' by 0.23 to 0.29 eV. It had the right order in 39 of the 41 pairs of one lab's samples that differ by over 0.05 eV. The gap's narrowing by carriers missed our check: for Si in β-Ga₂O₃ and Zn in GaAs, HSE06 gave only about 12% of that inferred from measurements, and the meta-GGAs about 5%. Which of a dopant's carriers are bound, and its own levels, weren't checked against measurements, and one dopant in a cell can't be a mixture of charge states. Mo on 6.25% of In₂O₃'s In sites has no free electrons here in HSE06, though measured Mo-doped films have 2 to 5×10²⁰ cm⁻³. In our tests on F in ZnO and Al in Si, a cutoff of 620 eV with finer grids moved the meta-GGAs' change of gap, Fermi level and mass by at most 1%. For Al in 54 atoms of Si, a finer k-mesh moved HSE06's by 3%, 1% and under 1%. The array's shape matters. For 147 dopants in two shapes of cell, scaled to one concentration, r²SCAN's change of gap differed by a median of 0.012 eV (28% of it), and for one in ten by over 0.04 eV, or more than its own size. Between two shapes of cell, for 120 donors and acceptors in r²SCAN, the dopant's effect on the Fermi level differed by a median of 0.006 eV (2% of its depth), and for one in ten by over 0.04 eV (9%). Its effect on the mass differed by under 4% of the mass for nine in ten.", "r²SCAN, a meta-GGA": {"k_mesh": "3×3×3, through Γ", "spin": "It was started with a moment, and lost it.", "outcome": "Each dopant gives 1 free electron to the host's conduction band, or 3.4×10²⁰ cm⁻³.", "undoped_gap_eV": 1.85, "gap_change_eV": -0.067, "conduction_edge": {"shift_eV": -0.081, "weight_kept_percent": 94, "on_the_dopant_percent": 7.4}, "valence_edge": {"shift_eV": -0.014, "weight_kept_percent": 99, "on_the_dopant_percent": 0.1}, "free_electrons": {"undoped_in_a_uniform_background": {"gap_change_eV": -0.008, "fermi_level_above_the_conduction_edge_eV": 0.878, "absorption_edge's_rise_eV": 0.93, "optical_mass_in_electron_masses": 0.299, "unscreened_plasma_energy_eV": 1.26}, "undoped_with_rigid_bands": {"fermi_level_above_the_conduction_edge_eV": 0.876, "absorption_edge's_rise_eV": 0.936, "optical_mass_in_electron_masses": 0.299, "unscreened_plasma_energy_eV": 1.26, "states_at_the_fermi_level_per_eV_cm3": 8.8e+20}, "rigid_bands'_change_with_spin_orbit_coupling": {"fermi_level's_depth_eV": 0.003, "optical_mass_percent": 0}}, "notes": ["We couldn't follow the unfolded band at the sampled k-points, where the dopant mixes strongly with it or another band crosses it, so it's given no Fermi level or mass.", "It may also have a state with a moment, as another method does. Their energies weren't compared."]}, "TASK, a meta-GGA made for band gaps": {"k_mesh": "3×3×3, through Γ", "spin": "It was started with a moment, and the array's moments are all parallel. An edge's level is the two spins' mean.", "outcome": "The dopant mixes so strongly with the host's conduction band that its electrons are neither clearly free nor clearly bound, so they are given no number, Fermi level or mass.", "moment_bohr_magnetons": {"cell": 0.93, "in_the_dopant's_sphere": 0.18, "in_its_neighbours'": 0.27}, "undoped_gap_eV": 2.81, "conduction_edge": {"note": "It isn't well defined, since the dopant spreads its weight over levels that lie well apart.", "split_in_the_majority_spin_between": [{"shift_eV": -0.241, "weight_percent": 62}, {"shift_eV": 0.24, "weight_percent": 37}]}, "valence_edge": {"shift_eV": -0.006, "weight_kept_percent": 99, "on_the_dopant_percent": 0.2, "minority_spin_over_majority_eV": 0.006}, "gap_between_the_cell's_filled_and_empty_bands_at_the_k_points_run_eV": -0.183, "conduction_band_at_the_level_that_one_electron_for_each_dopant_would_reach": {"slope_over_the_undoped_band's": 0.9, "with_only_the_seven_nearest_put_down_to_the_array": 0.88, "with_the_array's_own_slowing": 0.84, "weight_kept_percent": 78, "on_the_dopant_percent": 8.9, "mostly_in_its_shell": "s", "on_the_replaced_atom_when_undoped_percent": 0.7}, "dopant's_own_levels": [{"shell": "s", "lies": "in the conduction band", "spin": "majority", "mean_eV": 2.91, "range_eV": [2.83, 2.96], "filled_percent": 95, "on_the_dopant_percent": 32}, {"shell": "s", "lies": "in the conduction band", "spin": "minority", "mean_eV": 3.66, "range_eV": [3.52, 3.75], "filled_percent": 0, "on_the_dopant_percent": 31}], "energies_looked_at_eV": [-1.0, 5.4], "notes": ["The cell's own gap is negative, as its filled and empty bands overlap."]}, "LAK, a meta-GGA made for gaps and bonding": {"k_mesh": "3×3×3, through Γ", "spin": "It was started with a moment, and the array's moments are all parallel. An edge's level is the two spins' mean.", "outcome": "The dopant mixes so strongly with the host's conduction band that its electrons are neither clearly free nor clearly bound, so they are given no number, Fermi level or mass.", "moment_bohr_magnetons": {"in_the_dopant's_sphere": 0.14, "in_its_neighbours'": 0.18}, "undoped_gap_eV": 2.322, "gap_change_eV": -0.072, "conduction_edge": {"shift_eV": -0.083, "weight_kept_percent": 86, "on_the_dopant_percent": 8.4, "split_in_the_majority_spin_between": [{"shift_eV": -0.118, "weight_percent": 86}, {"shift_eV": 0.431, "weight_percent": 13}], "minority_spin_over_majority_eV": 0.069}, "valence_edge": {"shift_eV": -0.011, "weight_kept_percent": 99, "on_the_dopant_percent": 0.2, "minority_spin_over_majority_eV": 0.003}, "dopant's_own_levels": [{"shell": "s", "lies": "in the conduction band", "spin": "majority", "mean_eV": 2.72, "range_eV": [2.6, 2.79], "filled_percent": 68, "on_the_dopant_percent": 35}], "energies_looked_at_eV": [-0.9, 4.9]}, "no_result": {"HSE06": "It wasn't run in this cell."}}, "run_times": ["PBEsol relaxation of a doped cell in VASP, 6 runs (64 atoms): 461 to 1,013 s each on 8 vCPUs (AMD EPYC).", "r²SCAN relaxation of a doped cell in VASP, 5 runs (64 to 128 atoms): 1,705 to 23,779 s each on 32 vCPUs (AMD EPYC, Intel Xeon).", "r²SCAN bands of the doped cell in VASP, 2 runs (128 atoms): 3,540 to 5,016 s each on 32 vCPUs (AMD EPYC, Intel Xeon).", "r²SCAN bands of the undoped cell in VASP (128 atoms): 2,901 s on 32 vCPUs (AMD EPYC).", "r²SCAN bands of the undoped cell with carriers in a uniform background in VASP (128 atoms): 3,116 s on 32 vCPUs (AMD EPYC).", "TASK bands of the doped cell in VASP (128 atoms): 6,797 s on 32 vCPUs (Intel Xeon).", "TASK bands of the undoped cell in VASP (128 atoms): 5,448 s on 32 vCPUs (AMD EPYC).", "LAK bands of the doped cell in VASP (128 atoms): 4,195 s on 32 vCPUs (Intel Xeon).", "LAK bands of the undoped cell in VASP (128 atoms): 1,600 s on 32 vCPUs (AMD EPYC).", "LAK bands of the undoped cell with carriers in a uniform background in VASP (128 atoms): 2,181 s on 32 vCPUs (Intel Xeon).", "r²SCAN stress of the doped cell in VASP (128 atoms): 5,606 s on 32 vCPUs (Intel Xeon).", "r²SCAN stress of the undoped cell in VASP (128 atoms): 3,725 s on 32 vCPUs (AMD EPYC)."]}